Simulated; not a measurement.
{"formula": "FeRh6Cu", "space_group": "P4/mmm", "property": "relaxed structure and formation energy", "method": {"name": "r²SCAN", "program": "dft", "known_error": "On magnetic metals in our tests, it missed measured formation enthalpies by 0.08 eV per atom and volumes by 2% on average. Its competing phases and elements may have used any of our builds. Put on one zero, their energies agreed within 0.13 meV per atom in nine of ten, but about one magnetic run in fifty ended in another state."}, "notes": ["A learned potential took the relaxation's first steps, and DFT finished it. No distortion of lower symmetry was looked for, except any that an order of spins or orbitals brings, so the crystal may be unstable against one.", "The hull is built from a list of measured and predicted phases of these elements, in the same method. Most of those were relaxed by a learned potential and then loosely by DFT, which in a few left the potential's cell as it was.", "In our tests the cohesive energies of 22 transition metals missed by 0.4 eV per atom on average, and a compound carries its elements' errors in proportion.", "The states at the Fermi level are averaged over about 0.1 eV.", "A label such as Rh1 counts that element's sites, in the structure's order.", "The formation energy is relative to ferromagnetic bcc Fe, fcc Rh and fcc Cu.", "Our list of phases has no other structure of this formula, so none was compared.", "r²SCAN puts the magnetic metals Cr, Fe and Co too low in energy beside many of their compounds, so one that has been made can seem unstable, most of all where that element is among its competing phases. In our tests, the formation energies of CoSb, Co₂P, Zr₂Co, HfCo₂, FeGe, FeSi and Cr₃Si lay about 0.1 to 0.2 eV per atom above measured ones, but those of Pt's alloys with Cr or Fe (CrPt₃, FePt, FePt₃ and Fe₃Pt) lay about as far below.", "r²SCAN can give a metal moments that are too large, or that the real one lacks, and can choose the wrong order."], "structure": {"cell": {"a": 3.773, "c": 7.533}, "sites": [["Fe", "1a", 0, 0, 0], ["Rh", "1c", 0.5, 0.5, 0], ["Rh", "1d", 0.5, 0.5, 0.5], ["Rh", "4i", 0, 0.5, 0.2493], ["Cu", "1b", 0, 0, 0.5]], "relaxed_in": "r²SCAN", "before_relaxation": {"source": "a calculated one from the Alexandria database", "space_group": "P4/mmm", "cell": {"a": 3.813, "c": 7.619}, "sites": [["Fe", "1a", 0, 0, 0], ["Rh", "1c", 0.5, 0.5, 0], ["Rh", "1d", 0.5, 0.5, 0.5], ["Rh", "4i", 0, 0.5, 0.2478], ["Cu", "1b", 0, 0, 0.5]]}}, "values": {"formation_energy_eV_per_atom": -0.017, "energy_above_hull_meV_per_atom": 51, "cohesive_energy_eV_per_atom": 5.17, "band_gap_eV": 0.0, "states_at_fermi_level_per_eV_per_atom": 1.0, "unenhanced_sommerfeld_coefficient_mJ_per_K2_per_mol_of_atoms": 2.36, "density_g_per_cm3": 11.41, "volume_Å3_per_atom": 13.4, "magnetic_order": "ferromagnetic", "kind_of_order_is_decided_in_this_method": true, "net_moment_μB_per_formula_unit": 5.48, "dimensions_of_bonding": 3, "is_polar": false, "nearest_neighbours_Å": {"Fe–Rh": 2.66, "Rh–Rh": 2.66, "Rh–Cu": 2.67}, "neighbours": {"Fe": "12 Rh (8 at 2.66 and 4 at 2.67 Å) [cuboctahedron]", "Rh1": "8 Rh at 2.66 Å and 4 Fe at 2.67 Å [cuboctahedron]", "Rh2": "4 Cu at 2.67 Å and 8 Rh at 2.67 Å [cuboctahedron]", "Rh3": "2 Fe at 2.66 Å, 8 Rh (2 at 2.66 and 6 at 2.67 Å) and 2 Cu at 2.67 Å [cuboctahedron]", "Cu": "12 Rh at 2.67 Å [cuboctahedron]"}, "shortest_distances_of_other_pairs_Å": {"Fe–Cu": 3.77, "Fe–Fe": 3.77, "Cu–Cu": 3.77}, "lowest_mixture_of_other_formulas": [{"formula": "Rh", "share_of_atoms": 0.583}, {"formula": "Fe3Rh4Cu", "space_group": "R-3m", "share_of_atoms": 0.333, "formation_energy_eV_per_atom": -0.207, "structure_is_by_analogy": true}, {"formula": "Cu", "share_of_atoms": 0.083}], "energy_above_that_mixture_meV_per_atom": 51}, "run_times": {"relaxation_and_ground_state": ["The learned potential PET-OMat, first guess at the structure, which DFT may not use (8 atoms): 10 s on 4 vCPUs (AMD EPYC).", "r²SCAN single point, 11 runs: from 6 s (8 atoms, 100 k-points, spin-polarised) to 22 s (16 atoms, 150 k-points, spin-polarised, light settings) on 4 vCPUs (AMD EPYC), summing to 2.4 min.", "r²SCAN single point, 5 runs (spin-polarised): from 13 s (16 atoms, 150 k-points, light settings) to 53 s (32 atoms, 196 k-points) on 16 vCPUs (AMD EPYC), summing to 2.2 min.", "r²SCAN relaxation, 4 runs (spin-polarised): from 13 s (8 atoms, 384 k-points, 5 steps) to 76 s (32 atoms, 196 k-points, 4 steps) on 16 vCPUs (AMD EPYC), summing to 2.1 min.", "r²SCAN single point with band energies (8 atoms, 784 k-points, bands at 205 k-points, spin-polarised): 13 s on 16 vCPUs (AMD EPYC).", "Together these used 83 vCPU-minutes."]}}